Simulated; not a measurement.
{"formula": "PbPdP2O7", "space_group": "Pnma", "property": "elastic stiffness", "method": {"name": "r²SCAN, from the stresses under strains of about 1% with the atoms relaxed, at 0 K", "program": "dft", "known_error": "In our tests of r²SCAN on semiconductors and insulators without moments, the bulk modulus was typically 6% from the measured one (167 crystals), and the shear modulus 4%, mostly too high (57)."}, "notes": ["The constants are the independent ones, in Voigt's notation, with x along a and y in the plane of a and b.", "The first three moduli are a polycrystal's, as Hill's means of Reuss's and Voigt's bounds, and they give the sound speeds and the Debye temperature. The hydrostatic bulk modulus is a single crystal's, in the limit of zero pressure. The minimum conductivity is Cahill's estimate of what vibrations alone would carry in the same solid fully disordered, at high temperature, and isn't the crystal's.", "An elastically stable crystal can still have unstable vibrations.", "The values leave out spin–orbit coupling."], "caution": "The crystal's structure or ground state is in some doubt; see the notes after the results.", "values": {"bulk_modulus_GPa": 48.9, "shear_modulus_GPa": 27.0, "young_modulus_GPa": 68.4, "poisson_ratio": 0.27, "elastically_stable": true, "elastic_constants_GPa": {"C11": 118, "C12": 46.5, "C13": 29.4, "C22": 70.5, "C23": 21.1, "C33": 78.0, "C44": 22.5, "C55": 41.7, "C66": 20.6}, "density_g_per_cm3": 5.41, "hydrostatic_bulk_modulus_GPa": 46.6, "bulk_modulus_bounds_GPa": [46.6, 51.2], "shear_modulus_bounds_GPa": [25.7, 28.3], "universal_anisotropy_index": 0.6, "bulk_over_shear_modulus": 1.81, "young_moduli_along_x_y_z_GPa": [84.4, 50.9, 69.0], "linear_compressibilities_along_x_y_z_per_TPa": [2.24, 9.93, 9.29], "longitudinal_sound_speed_km_per_s": 3.96, "transverse_sound_speed_km_per_s": 2.23, "mean_sound_speed_km_per_s": 2.49, "debye_temperature_K": 310, "minimum_lattice_thermal_conductivity_W_per_m_K": 0.82}, "structure": {"cell": {"a": 13.504, "b": 5.989, "c": 7.402}, "sites": [["Pb", "4c", 0.2425, 0.25, 0.2589], ["Pd", "4a", 0, 0, 0], ["P", "4c", 0.1224, 0.25, 0.715], ["P", "4c", 0.4117, 0.25, 0.823], ["O", "4c", 0.023, 0.25, 0.5956], ["O", "4c", 0.2095, 0.25, 0.5915], ["O", "4c", 0.3387, 0.25, 0.9726], ["O", "8d", 0.0949, 0.5351, 0.2083], ["O", "8d", 0.1192, 0.0375, 0.8341]], "relaxed_in": "r²SCAN", "starting_structure": "a calculated one from the Materials Project"}, "ground_state": {"method": "r²SCAN", "program": "dft", "energy_above_hull_meV_per_atom": 0, "magnetic_order": "none"}, "notes_on_the_results": {"notes": ["The remaining notes are on the crystal's structure and ground state.", "In our tests on compounds of Rh, Ir, Pd, Pt or Au with oxygen or a halogen, so narrow a gap in r²SCAN was typically 45 to 65% narrower than HSE06's, which may itself be too wide."]}, "run_times": {"this_property": ["r²SCAN relaxation in a fixed cell for the elastic constants, 7 runs (44 atoms, 80 k-points): from 64 s (4 steps) to 3.6 min (7 steps) on 16 vCPUs (Intel Xeon), summing to 16 min.", "r²SCAN single point for the elastic constants (44 atoms, 80 k-points): 20 s on 16 vCPUs (Intel Xeon).", "Together these used 4.3 vCPU-hours."]}}